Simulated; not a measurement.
{"capacitor": "A film of polar (Pca2₁) Hf₀.₅Zr₀.₅O₂ (001), 8 cation planes thick, at the polar bulk's lattice, between O-ended IrO₂(100) electrodes, with 1/2 O removed and 1/2 F added for each outermost cation at the top face", "model": "It's a periodic stack at 0 K, which starts as one domain with abrupt, coherent interfaces, though the search may move their outermost anions. One slab of the electrode joins the film's top to the next image's bottom, which shorts the capacitor. The cell's area is 79.2 Å², each plane has 6 of the film's cations, and the electrodes are strained onto it. The alloy is one ordered arrangement, with the same composition in every layer, so its gap can differ from a random alloy's. Unless a change is named, the film starts stoichiometric, with each face ending in half of a plane of O, one for each outermost cation. Polarisation is counted from the cubic fluorite's, with every O kept between its two planes of cations.", "method": "Plane-wave PAW DFT in VASP 6.6.1 at 520 eV, with 2 irreducible k-points, Gaussian smearing of 0.15 eV and no spin. For each face the learned potential PET-MAD proposed structures, from a basin-hopping search of the registry and the outermost atoms' places, at one orientation of the electrode. Where it found several low ones, they were ranked by three DFT steps each, in a film of 6 cation planes whose middle was held as in the bulk. The whole stack's atoms and its third cell vector were then relaxed in r²SCAN+rVV10, with PET-MAD proposing the steps. Every other method is a single point on that structure. A barrier is the distance from the Fermi level to the film's band edge, extrapolated to its outermost cations along the straight line of the electrostatic potential at its middle's atoms, whose slope is the field. In a polar (001) fluorite that line is fitted with a tail from each face, which falls to 31% a plane, so its field is the one that the middle would have without the faces' distortions. r²SCAN+rVV10's edges are those of a crystal that repeats the film's middle, on a Γ-centred mesh and without spin–orbit coupling. Each other method's edges are those, moved by its difference from r²SCAN+rVV10 in the bulk. r²SCAN+rVV10, PBEsol, LDA and RPBE, whose gaps are too small, are each self-consistent in the whole stack, as is TASK, whose gap is wider. The values with HSE06's edges keep r²SCAN+rVV10's potential and Fermi level in the stack. The polarisation is the Berry phase of the crystal that repeats the middle, and the displacement field adds the electrons' response to the film's field, by PBEsol's optical permittivity. A layer's offset is null where it lacks a fifth or more of the bulk's anions. A contact is a pair within 1.2 times the sum of its covalent radii, and isn't a bond where anions lie between two metals.", "known_errors": "These ideal interfaces miss our marks against measured ones, which are rough, oxidised and full of defects. Our 52 barriers with HSE06's edges are a mean of 0.6 eV (28%) off, counting three that we couldn't calculate as wholly wrong, and their changes between electrodes 0.47 eV (94%), with 71% of signs right. In GaN the Fermi level always came out too near the valence band, by up to 1.2 eV. In our own tests, HSE06 in the whole stack differed from its edges alone by a mean of 0.15 eV, and by up to 0.7 (25%). An electrode twice as thick moved two stacks' barriers by up to 0.07 eV (3%), and Quantum ESPRESSO matched VASP's PBEsol barriers to a mean of 0.01 eV (under 1%). The barriers' changes on switching also miss our mark. Eight are a mean of 0.7 eV (130%) from measured ones, which is worse than guessing no change. SrRuO₃'s screening length on BaTiO₃ is 2.1 and 3.4 times two measured ones. An electrode twice as thick moved two stacks' changes by 0.05 eV (14 and 10%). The four built-in voltages that we checked against measurements were a mean of 1.3 V (about 190%) off, and two had the wrong sign. These energies have no measured values to be checked against. Faces of nearly the same energy can have very different barriers, and the search can miss a lower one. Between HfO₂, Hf₀.₅Zr₀.₅O₂ and ZrO₂ on one electrode, beyond the usual shift between those films, 30% of the barriers differed by over 0.25 eV (14% of their mean), and the worst by 2.5 eV, which can reverse the change on switching. So such a difference may come from the face that was found, and not from the film or electrode.", "numerical_checks": {"polarised_upwards": "The relaxation took 8 DFT points, and left a largest force of 0.023 eV/Å. With the faces' tails fitted, r²SCAN+rVV10's voltage across the film, as the top's barrier less the bottom's, is -1.76 V, where a plain line gives -1.78. A single point with spin ended with moments of up to 0.58 µB, on Ir, and an energy 0.142 eV a cell lower. A finer k-mesh moves PBEsol's barriers by up to 0.010 eV (0.2% of its gap), and the voltage across the film from -1.611 to -1.601 V (by 1%). Spin moves r²SCAN+rVV10's barriers by up to 0.030 eV (0.7% of its gap), and the voltage across the film from -1.765 to -1.759 V (by 0%).", "polarised_downwards": "The relaxation took 6 DFT points, and left a largest force of 0.026 eV/Å. With the faces' tails fitted, r²SCAN+rVV10's voltage across the film, as the top's barrier less the bottom's, is 1.25 V, where a plain line gives 1.22. A single point with spin ended with moments of up to 0.26 µB, on Ir, and an energy 0.034 eV a cell lower. A finer k-mesh moves PBEsol's barriers by up to 0.010 eV (0.2% of its gap), and the voltage across the film from 1.120 to 1.117 V (by 0%). Spin moves r²SCAN+rVV10's barriers by up to 0.023 eV (0.5% of its gap), and the voltage across the film from 1.250 to 1.259 V (by 1%)."}, "the_film's_bulk": {"lattice": "stress-free", "atoms_in_its_cell": 12, "that_cell's_r²SCAN+rVV10_edges_A": [5.245, 5.035, 5.057], "angles_deg": [90.0, 90.0, 90.0], "gaps_eV": {"r²SCAN+rVV10": 4.59, "PBEsol": 4.03, "LDA": 3.97, "RPBE": 4.14, "TASK": 5.33, "HSE06": 5.75}, "the_polar_phase's_r²SCAN+rVV10_polarisation_across_the_film_uC_per_cm2": 54.7, "its_PBEsol_optical_permittivity": 5.22}, "the_electrodes": {"crystal": "rutile IrO₂", "face": "O-ended IrO₂(100)", "r²SCAN+rVV10_bulk_a_b_c_A": [4.493, 4.493, 3.176], "principal_strains_to_fit_the_film_percent": [-2.9, -4.7], "atomic_planes": 15, "atoms_in_its_first_plane": {"O": 6}}, "on_switching": {"about": "Each polarity has its own lowest interfaces, so these include any change in their bonding or registry, which a real electrode may not follow. The effective screening length is ε₀ times the barrier's change over the displacement field's, and is negative where that bonding outweighs the imperfect screening.", "the_bottom_electrode": {"electron_barrier_with_the_polarisation_pointing_away_less_towards_it_eV": {"r²SCAN+rVV10": 2.08, "PBEsol": 1.92, "LDA": 1.93, "RPBE": 1.93, "TASK": 2.24, "the_methods_agree_in_sign": "yes", "PBEsol_on_a_finer_k-mesh": 1.92, "r²SCAN+rVV10_with_spin": 2.08}, "r²SCAN+rVV10_effective_screening_length_A": 0.275}, "the_top_electrode": {"electron_barrier_with_the_polarisation_pointing_away_less_towards_it_eV": {"r²SCAN+rVV10": 0.93, "PBEsol": 0.81, "LDA": 0.81, "RPBE": 0.81, "TASK": 1.03, "the_methods_agree_in_sign": "yes", "PBEsol_on_a_finer_k-mesh": 0.8, "r²SCAN+rVV10_with_spin": 0.94}, "r²SCAN+rVV10_effective_screening_length_A": 0.123}, "built-in_voltage_as_the_top's_electron_barrier_less_the_bottom's_interpolated_to_no_displacement_field_V": {"r²SCAN+rVV10": -0.42, "PBEsol": -0.39, "LDA": -0.39, "RPBE": -0.39, "TASK": -0.45, "the_methods_agree_in_sign": "yes"}, "mean_of_the_two_electron_barriers_upwards_less_downwards_eV": {"r²SCAN+rVV10": 0.58, "PBEsol": 0.56, "LDA": 0.56, "RPBE": 0.56, "TASK": 0.6, "the_methods_agree_in_sign": "yes"}, "energy_polarised_upwards_less_downwards_J_per_m2": {"r²SCAN+rVV10": 0.35, "PBEsol": 0.29, "LDA": 0.32, "RPBE": 0.23, "the_methods_agree_in_sign": "yes", "PBEsol_on_a_finer_k-mesh": 0.28, "r²SCAN+rVV10_with_spin": 0.33}, "r²SCAN+rVV10_voltage_on_the_top_electrode_that_would_make_both_equally_stable_to_first_order_V": -0.52}, "what_the_change_does": {"about": "These are against the same capacitor with no change. The changed face was searched afresh, so they include any change in its reconstruction or registry, which can outweigh a small change's own effect. The O goes to O₂ and the F comes from F₂ at 0 K, with no zero-point energy or correction of the molecule's binding.", "without_the_change": "It stays polar, with 58% of the bulk's polarisation across its middle, though at a face it became distorted.", "polarised_upwards": {"outcome": "It stays polar, with 63% of the bulk's polarisation across its middle, though at a face it became distorted.", "shift_of_the_top's_electron_barrier_eV": {"r²SCAN+rVV10": 0.12, "PBEsol": 0.12, "LDA": 0.12, "RPBE": 0.12, "TASK": 0.11, "the_methods_agree_in_sign": "yes"}, "energy_of_the_change_eV_for_each_atom_replaced": {"r²SCAN+rVV10": -0.95, "PBEsol": -0.65, "LDA": -0.58, "RPBE": -0.84, "the_methods_agree_in_sign": "yes", "PBEsol_on_a_finer_k-mesh": -0.65, "r²SCAN+rVV10_with_spin": -0.95}}, "polarised_downwards": {"outcome": "It stays polar, with 74% of the bulk's polarisation across its middle.", "shift_of_the_top's_electron_barrier_eV": {"r²SCAN+rVV10": -0.76, "PBEsol": -0.73, "LDA": -0.74, "RPBE": -0.73, "TASK": -0.8, "the_methods_agree_in_sign": "yes"}, "energy_of_the_change_eV_for_each_atom_replaced": {"r²SCAN+rVV10": -1.52, "PBEsol": -1.13, "LDA": -1.1, "RPBE": -1.23, "the_methods_agree_in_sign": "yes", "PBEsol_on_a_finer_k-mesh": -1.12, "r²SCAN+rVV10_with_spin": -1.49}}}, "polarised_upwards": {"outcome": "It stays polar, with 63% of the bulk's polarisation across its middle, though at a face it became distorted.", "between_the_outermost_cation_planes_A": 17.75, "barriers_at_the_bottom_and_top_eV": {"HSE06's edges on r²SCAN+rVV10's line-up": {"for_electrons": [4.1, 2.34], "for_holes": [1.66, 3.42]}, "r²SCAN+rVV10": {"for_electrons": [3.68, 1.92], "for_holes": [0.92, 2.69]}, "PBEsol": {"for_electrons": [3.16, 1.55], "for_holes": [0.87, 2.48]}, "LDA": {"for_electrons": [3.11, 1.5], "for_holes": [0.87, 2.48]}, "RPBE": {"for_electrons": [3.27, 1.65], "for_holes": [0.88, 2.5]}, "TASK": {"for_electrons": [4.28, 2.37], "for_holes": [1.06, 2.97]}, "PBEsol_on_a_finer_k-mesh": {"for_electrons": [3.15, 1.55], "for_holes": [0.88, 2.48]}, "r²SCAN+rVV10_with_spin": {"for_electrons": [3.65, 1.89], "for_holes": [0.95, 2.71]}}, "upward_field_in_the_film_MV_per_cm": {"r²SCAN+rVV10": -9.9, "PBEsol": -9.1, "LDA": -9.1, "RPBE": -9.1, "TASK": -10.8}, "r²SCAN+rVV10_in_the_middle": {"upward_polarisation_of_its_structure_at_no_field_uC_per_cm2": 34.5, "upward_displacement_field_uC_per_cm2": 29.9, "strain_across_the_film_percent": 0.4}, "r²SCAN+rVV10_cation_planes_from_the_bottom": {"height_A": [0.0, 2.47, 5.08, 7.61, 10.15, 12.69, 15.23, 17.75], "cations'_offset_above_their_layer's_anions_A": [null, 0.11, 0.19, 0.19, 0.2, 0.2, 0.2, null], "that_offset_in_the_bulk_A": [0.29, 0.29, 0.29, 0.29, 0.29, 0.29, 0.29, 0.29], "states_at_the_Fermi_level_per_eV_and_cation": [0.052, 0.0032, 0.0004, 2.6e-05, 1e-05, 0.00013, 0.0017, 0.034], "nearest_phase_of_each_pair_of_neighbouring_layers": ["distorted", "polar upwards, but distorted", "polar upwards", "polar upwards", "polar upwards", "polar upwards", "polar upwards"], "cations'_mean_Bader_charge_e": [2.65, 2.67, 2.67, 2.67, 2.67, 2.67, 2.67, 2.63]}, "r²SCAN+rVV10_interfaces": {"bottom": {"outermost_cations_to_the_electrode's_first_plane_A": 1.73, "that_plane's_buckling_A": 0.4, "outermost_non-metals'_heights_beyond_those_cations_A": {"O": [1.06, 1.15, 1.15, 1.23, 1.25, 1.51]}, "contacts_from_the_film_to_the_electrode": [{"pair": "O–Ir", "per_nm2": 7.6, "shortest_and_mean_A": [1.87, 1.95]}, {"pair": "Zr–O", "per_nm2": 5.0, "shortest_and_mean_A": [2.14, 2.36]}, {"pair": "Hf–O", "per_nm2": 6.3, "shortest_and_mean_A": [2.14, 2.4]}, {"pair": "Zr–Ir", "per_nm2": 7.6, "shortest_and_mean_A": [2.88, 3.38]}, {"pair": "Hf–Ir", "per_nm2": 6.3, "shortest_and_mean_A": [3.05, 3.23]}], "the_film_is_reconstructed_here": "Its atoms under the outermost cations lie up to 1.0 Å from the bulk's sites.", "Bader_charge_of_the_electrode's_nearer_half_e_per_nm2": -0.72, "outermost_non-metals'_mean_Bader_charges_e": {"O": -1.08}, "search": "PET-MAD relaxed 192 structures, and DFT tried 4. In J/m² over the chosen one they had 0.00, 0.00, 0.02, 0.09 in r²SCAN+rVV10, roughly, and 0.00, 0.00, 0.01, 0.06 on PET-MAD."}, "top": {"outermost_cations_to_the_electrode's_first_plane_A": 1.39, "that_plane's_buckling_A": 0.47, "outermost_non-metals'_heights_beyond_those_cations_A": {"F": [0.31, 0.8, 1.22], "O": [0.52, 0.75, 1.2]}, "contacts_from_the_film_to_the_electrode": [{"pair": "Zr–O", "per_nm2": 7.6, "shortest_and_mean_A": [1.98, 2.2]}, {"pair": "F–Ir", "per_nm2": 2.5, "shortest_and_mean_A": [2.03, 2.12]}, {"pair": "O–Ir", "per_nm2": 3.8, "shortest_and_mean_A": [2.03, 2.04]}, {"pair": "Hf–O", "per_nm2": 6.3, "shortest_and_mean_A": [2.07, 2.12]}, {"pair": "Hf–Ir", "per_nm2": 5.0, "shortest_and_mean_A": [2.66, 3.11]}, {"pair": "Zr–Ir", "per_nm2": 7.6, "shortest_and_mean_A": [2.73, 3.26]}], "the_film_is_reconstructed_here": "Its atoms under the outermost cations lie up to 0.6 Å from the bulk's sites.", "how_its_atoms_are_counted": "Some like atoms of neighbouring planes overlap in height. ", "Bader_charge_of_the_electrode's_nearer_half_e_per_nm2": -3.88, "outermost_non-metals'_mean_Bader_charges_e": {"F": -0.74, "O": -1.16}, "search": "PET-MAD relaxed 192 structures, and DFT tried 4. In J/m² over the chosen one they had 0.00, 0.02, 0.11, 0.05 in r²SCAN+rVV10, roughly, and 0.00, 0.08, 0.09, 0.10 on PET-MAD."}}, "r²SCAN+rVV10_structure": {"formula": "O153Hf24Zr24F3Ir30", "cell_A": [[5.245, 0.0, 0.0], [0.005, 15.105, 0.0], [-0.051, -3.698, 32.537]], "only_these_atoms_are_printed": "those from 0.7 Å inside the outermost cations' planes to 3.7 Å outside", "atoms_x_y_z_A": "O 0.98 12.49 -3.68; O 4.42 7.50 -3.67; O 0.90 4.97 -3.61; O 2.68 2.44 -3.55; O 4.53 15.01 -3.51; Ir 2.83 8.27 -2.82; Ir 1.17 10.75 -2.81; Ir 4.58 5.78 -2.74; Ir 1.09 3.23 -2.68; Ir 4.74 13.24 -2.65; Ir 2.94 0.69 -2.64; O 1.22 9.03 -1.87; O 2.94 6.52 -1.84; O 4.87 11.41 -1.79; O 4.70 4.03 -1.77; O 1.39 1.49 -1.64; O 2.28 11.49 -1.51; O 3.33 14.14 -1.46; O 0.29 6.49 -1.25; O 3.81 8.95 -1.23; O 3.97 1.48 -1.15; O 0.67 13.81 -1.15; O 1.90 4.05 -1.06; Hf 5.07 10.08 -0.07; Zr 2.36 12.77 -0.03; Zr 2.81 7.61 -0.01; Hf 4.98 0.07 0.01; Hf 0.26 4.87 0.02; Zr 2.52 2.43 0.08; Hf 4.94 12.34 17.47; Hf 0.06 7.66 17.68; Zr 2.67 4.83 17.73; Zr 2.33 0.15 17.78; Zr 2.65 9.74 17.89; Hf 0.07 2.72 17.92; F 4.44 5.87 18.05; O 1.65 6.53 18.27; O 3.71 1.39 18.50; F 1.53 11.48 18.55; O 3.80 8.46 18.86; O 1.55 3.73 18.94; F 5.11 13.69 18.97; O 4.16 11.11 18.97; O 0.91 1.16 19.14; O 1.14 8.82 19.22; O 2.57 13.87 19.29; O 4.18 3.77 19.34; Ir 1.37 6.95 20.24; Ir 2.79 12.08 20.27; Ir 4.46 1.97 20.32; Ir 4.68 9.52 20.32; Ir 1.02 14.59 20.38; Ir 2.65 4.56 20.45; O 3.00 10.26 21.12; O 2.85 2.67 21.16; O 4.82 7.78 21.20; O 4.65 0.22 21.22; O 1.10 5.30 21.24; O 1.26 12.85 21.25"}}, "polarised_downwards": {"outcome": "It stays polar, with 74% of the bulk's polarisation across its middle.", "between_the_outermost_cation_planes_A": 17.7, "barriers_at_the_bottom_and_top_eV": {"HSE06's edges on r²SCAN+rVV10's line-up": {"for_electrons": [2.02, 3.27], "for_holes": [3.72, 2.47]}, "r²SCAN+rVV10": {"for_electrons": [1.6, 2.85], "for_holes": [2.99, 1.74]}, "PBEsol": {"for_electrons": [1.24, 2.36], "for_holes": [2.78, 1.66]}, "LDA": {"for_electrons": [1.19, 2.31], "for_holes": [2.78, 1.66]}, "RPBE": {"for_electrons": [1.34, 2.46], "for_holes": [2.79, 1.67]}, "TASK": {"for_electrons": [2.04, 3.4], "for_holes": [3.27, 1.92]}, "PBEsol_on_a_finer_k-mesh": {"for_electrons": [1.23, 2.35], "for_holes": [2.78, 1.67]}, "r²SCAN+rVV10_with_spin": {"for_electrons": [1.57, 2.83], "for_holes": [3.01, 1.75]}}, "upward_field_in_the_film_MV_per_cm": {"r²SCAN+rVV10": 7.1, "PBEsol": 6.3, "LDA": 6.3, "RPBE": 6.4, "TASK": 7.7}, "r²SCAN+rVV10_in_the_middle": {"upward_polarisation_of_its_structure_at_no_field_uC_per_cm2": -40.4, "upward_displacement_field_uC_per_cm2": -37.1, "strain_across_the_film_percent": 0.3}, "r²SCAN+rVV10_cation_planes_from_the_bottom": {"height_A": [0.0, 2.46, 5.01, 7.55, 10.09, 12.62, 15.19, 17.7], "cations'_offset_above_their_layer's_anions_A": [null, -0.21, -0.22, -0.22, -0.22, -0.22, -0.18, null], "that_offset_in_the_bulk_A": [-0.29, -0.29, -0.29, -0.29, -0.29, -0.29, -0.29, -0.29], "states_at_the_Fermi_level_per_eV_and_cation": [0.047, 0.0028, 0.00017, 1.4e-05, 1e-05, 0.00015, 0.0015, 0.031], "nearest_phase_of_each_pair_of_neighbouring_layers": ["polar downwards, but distorted", "polar downwards", "polar downwards", "polar downwards", "polar downwards", "polar downwards", "polar downwards"], "cations'_mean_Bader_charge_e": [2.62, 2.66, 2.67, 2.67, 2.67, 2.67, 2.67, 2.66]}, "r²SCAN+rVV10_interfaces": {"bottom": {"outermost_cations_to_the_electrode's_first_plane_A": 1.51, "that_plane's_buckling_A": 0.51, "outermost_non-metals'_heights_beyond_those_cations_A": {"O": [0.76, 0.79, 0.88, 0.95, 1.01, 1.24]}, "contacts_from_the_film_to_the_electrode": [{"pair": "O–Ir", "per_nm2": 7.6, "shortest_and_mean_A": [1.91, 2.03]}, {"pair": "Hf–O", "per_nm2": 5.0, "shortest_and_mean_A": [2.03, 2.12]}, {"pair": "Zr–O", "per_nm2": 6.3, "shortest_and_mean_A": [2.04, 2.21]}, {"pair": "Hf–Ir", "per_nm2": 6.3, "shortest_and_mean_A": [2.67, 3.23]}, {"pair": "Zr–Ir", "per_nm2": 7.6, "shortest_and_mean_A": [2.93, 3.23]}], "the_film_is_reconstructed_here": "Its atoms under the outermost cations lie up to 0.7 Å from the bulk's sites.", "Bader_charge_of_the_electrode's_nearer_half_e_per_nm2": -2.32, "outermost_non-metals'_mean_Bader_charges_e": {"O": -1.14}, "search": "PET-MAD relaxed 192 structures, and DFT tried 4. In J/m² over the chosen one they had 0.00, 0.01, 0.07, 0.22 in r²SCAN+rVV10, roughly, and 0.00, 0.00, 0.04, 0.33 on PET-MAD."}, "top": {"outermost_cations_to_the_electrode's_first_plane_A": 1.65, "that_plane's_buckling_A": 0.41, "outermost_non-metals'_heights_beyond_those_cations_A": {"F": [1.13, 1.24, 1.53], "O": [1.15, 1.2, 1.22]}, "contacts_from_the_film_to_the_electrode": [{"pair": "O–Ir", "per_nm2": 3.8, "shortest_and_mean_A": [1.99, 2.0]}, {"pair": "F–Ir", "per_nm2": 3.8, "shortest_and_mean_A": [1.99, 2.04]}, {"pair": "Hf–O", "per_nm2": 6.3, "shortest_and_mean_A": [2.07, 2.3]}, {"pair": "Zr–O", "per_nm2": 5.0, "shortest_and_mean_A": [2.12, 2.26]}, {"pair": "Zr–Ir", "per_nm2": 5.0, "shortest_and_mean_A": [2.83, 3.22]}, {"pair": "Hf–Ir", "per_nm2": 6.3, "shortest_and_mean_A": [3.07, 3.26]}], "the_film_is_reconstructed_here": "Its atoms under the outermost cations lie up to 0.7 Å from the bulk's sites.", "Bader_charge_of_the_electrode's_nearer_half_e_per_nm2": -1.75, "outermost_non-metals'_mean_Bader_charges_e": {"F": -0.71, "O": -1.14}, "search": "PET-MAD relaxed 192 structures, and DFT tried 4. In J/m² over the chosen one they had 0.00, 0.00, 0.07, 0.11 in r²SCAN+rVV10, roughly, and 0.00, 0.00, 0.08, 0.10 on PET-MAD."}}, "r²SCAN+rVV10_structure": {"formula": "O153Hf24Zr24F3Ir30", "cell_A": [[5.245, 0.0, 0.0], [0.005, 15.105, 0.0], [1.786, 1.197, 32.475]], "only_these_atoms_are_printed": "those from 0.7 Å inside the outermost cations' planes to 3.7 Å outside", "atoms_x_y_z_A": "O 0.52 5.01 -3.51; O 3.98 7.45 -3.50; O 2.25 2.54 -3.49; O 4.02 15.09 -3.44; O 0.47 12.55 -3.39; O 2.30 10.03 -3.34; Ir 0.64 3.26 -2.64; Ir 4.19 5.72 -2.63; Ir 2.41 0.78 -2.62; Ir 4.11 13.34 -2.51; Ir 2.48 8.22 -2.49; Ir 0.67 10.80 -2.49; O 0.76 1.43 -1.76; O 2.43 14.10 -1.64; O 2.60 6.39 -1.60; O 4.20 3.97 -1.45; O 4.30 11.56 -1.37; O 1.07 9.16 -1.26; O 0.03 6.45 -1.24; O 3.41 1.53 -1.01; O 1.61 11.69 -0.95; O 3.64 8.75 -0.88; O 1.42 3.76 -0.79; O 4.80 14.21 -0.76; Hf 5.13 2.42 -0.21; Zr 2.80 5.00 -0.12; Zr 2.70 10.27 -0.03; Hf 0.10 7.84 0.05; Zr 2.99 15.00 0.11; Hf 0.13 12.56 0.20; Hf 5.20 0.13 17.55; Zr 2.76 2.70 17.62; Zr 2.86 7.36 17.68; Zr 2.59 12.52 17.73; Hf 0.28 4.98 17.80; Hf 0.17 10.13 17.82; F 3.21 0.93 18.83; O 4.55 6.39 18.85; O 1.30 3.55 18.90; O 1.47 11.26 18.92; F 4.93 13.64 18.94; O 1.92 6.04 19.10; F 2.94 8.67 19.23; O 3.87 3.58 19.29; O 0.46 0.99 19.36; O 4.04 11.15 19.37; O 0.40 8.78 19.44; O 2.34 13.67 19.51; Ir 0.54 6.96 20.34; Ir 2.34 4.41 20.36; Ir 4.19 1.87 20.42; Ir 0.74 14.44 20.49; Ir 2.47 11.93 20.50; Ir 4.18 9.50 20.55; O 0.76 5.21 21.23; O 2.61 2.69 21.31; O 4.40 0.13 21.36"}}, "notes_on_the_results": {"doubts": ["With the film polarised upwards, the top electrode's plane 1, counted from the film, rearranged, with atoms 0.5 Å (rms) from its crystal's sites."]}, "run_times": ["r²SCAN+rVV10 relaxation of the film's bulk crystal in VASP (12 atoms): 974 s on 32 vCPUs (AMD EPYC).", "r²SCAN+rVV10, PBEsol, LDA, RPBE, TASK band edges of the film's bulk crystal in VASP (12 atoms): 110 s on 32 vCPUs (AMD EPYC).", "HSE06 band edges of the film's bulk crystal in VASP (12 atoms): 2,856 s on 32 vCPUs (AMD EPYC).", "r²SCAN+rVV10 Berry phases and PBEsol optical permittivity of the film's bulk crystal in VASP (12 atoms): 1,084 s on 32 vCPUs (AMD EPYC).", "r²SCAN+rVV10 relaxation of an electrode's bulk crystal in VASP (6 atoms): 997 s on 16 vCPUs (AMD EPYC).", "r²SCAN+rVV10 relaxation and single points of a molecule in VASP, 2 runs (2 atoms): 257 to 313 s each on 16 vCPUs (AMD EPYC).", "search for an interface's structure with the learned potential PET-MAD, 4 runs (162 atoms): 730 to 1,200 s each on 32 vCPUs (AMD EPYC, Intel Xeon).", "first relaxation of a capacitor with the learned potential PET-MAD, 18 runs (198 to 234 atoms): 18 to 46 s each on 8 vCPUs (AMD EPYC, Intel Xeon).", "r²SCAN+rVV10 relaxation of a capacitor in VASP, with steps from PET-MAD, 19 runs (198 to 234 atoms): 1,757 to 7,978 s each on 32 vCPUs (AMD EPYC, Intel Xeon).", "r²SCAN+rVV10 single point of a capacitor in VASP, with Bader charges by critic2, 3 runs (234 atoms): 1,632 to 1,888 s each on 32 vCPUs (AMD EPYC, Intel Xeon).", "PBEsol, LDA, RPBE single points of a capacitor in VASP, 3 runs (234 atoms): 1,470 to 2,189 s each on 32 vCPUs (AMD EPYC, Intel Xeon).", "PBEsol single point of a capacitor in VASP, 3 runs (234 atoms): 1,935 to 2,792 s each on 32 vCPUs (AMD EPYC, Intel Xeon).", "r²SCAN+rVV10 single point of a capacitor with spin in VASP, 3 runs (234 atoms): 3,053 to 5,045 s each on 32 vCPUs (AMD EPYC).", "TASK single point of a capacitor in VASP, 3 runs (234 atoms): 2,036 to 2,111 s each on 32 vCPUs (AMD EPYC, Intel Xeon).", "r²SCAN+rVV10 band edges and Berry phase of a crystal that repeats the film's middle in VASP, 3 runs (12 atoms): 86 to 101 s each on 32 vCPUs (AMD EPYC, Intel Xeon).", "tighter r²SCAN+rVV10 single point of a capacitor with spin in VASP (234 atoms): 7,747 s on 32 vCPUs (AMD EPYC)."]}